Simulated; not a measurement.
{"formula": "BaCu2Sb2", "space_group": "I4/mmm", "property": "optical response and colour of a metal", "method": {"name": "r²SCAN", "program": "dft", "known_error": "In our tests on 21 metals, its reflectance near 633 nm missed the measured one by 4 percentage points in the median, but by 19 to 28 in copper, TiN and AuAl₂, and in an earlier test by 38 in VN."}, "notes": ["The spectrum is that of independent particles, without local fields or spin–orbit coupling. The free electrons' damping isn't calculated, but taken as 0.1 eV. The transitions between bands are smeared by 0.1 eV, and their lifetimes, which would smooth peaks and dips, are left out.", "A reflectance is a flat surface's at normal incidence, and the colour is that of its mirror reflection in daylight. They and ε are means over polarisations. The film is free-standing and has that mean ε, and the sunlight is AM1.5G. The sphere is far smaller than the wavelength, and a value for a range is a mean over photon energy.", "r²SCAN puts the filled d bands of Cu too high, so any transitions from them begin too low, in a true metal by some tenths of an eV.", "The lowest plasmon is taken as the first energy at which ε₁ rises through zero with an ε₂ under 2, or under 5 if that zero is sharp. The strongest peak of energy loss can lie far higher. Over 8 eV ε₁ often grazes zero, so the plasmon can be many eV wide, and another zero could have counted. Its energy hasn't been tested against measurement."], "caution": "The crystal's structure or ground state is in some doubt; see the notes after the results.", "values": {"unscreened_plasma_energy_of_free_electrons_eV": 3.72, "least_unscreened_plasma_energy_over_polarisations_eV": 1.68, "polarisation_of_plasmon_and_onset": "across c", "lowest_plasmon_eV": 12.47, "interband_onset_eV": null, "reflectance_percent": {"450 nm": 46, "550 nm": 47, "633 nm": 45, "650 nm": 44}, "permittivity_at_633_nm": {"ε1": 8.4, "ε2": 17}, "interband_ε2": {"0.5 eV": 28, "0.75 eV": 12, "1 eV": 8.4, "1.25 eV": 9.8, "1.5 eV": 12, "2 eV": 18, "3 eV": 13, "5 eV": 7.1}, "colour_CIELAB": {"L*": 74, "a*": 0, "b*": 1, "C*": 1}, "sunlight_absorbed_by_an_opaque_piece_percent": 51, "daylight_through_a_10_nm_film_percent": 27, "width_of_hyperbolic_range_eV": 0.15, "absorption_of_a_small_sphere_in_water_um2_per_um3": {"400 to 700 nm": 14, "700 to 1350 nm": 7.9}, "mean_interband_ε2_from_800_to_2500_nm": 12}, "structure": {"cell": {"a": 4.67, "c": 32.666}, "sites": [["Ba", "2a", 0, 0, 0], ["Ba", "4e", 0, 0, 0.3349], ["Cu", "4e", 0, 0, 0.2074], ["Cu", "8g", 0, 0.5, 0.0843], ["Sb", "4d", 0, 0.5, 0.25], ["Sb", "4e", 0, 0, 0.1259], ["Sb", "4e", 0, 0, 0.4549]], "relaxed_in": "r²SCAN", "starting_structure": "a calculated one from the Materials Cloud three-dimensional crystals database, as copied in the data set Massive Atomic Diversity"}, "ground_state": {"method": "r²SCAN", "program": "dft", "energy_above_hull_meV_per_atom": 9, "magnetic_order": "none"}, "notes_on_the_results": {"notes": ["The free electrons' plasma energy is 3.72 eV (4.4 across c and 1.7 along c). The plasmon is given for light polarised across c, where the crystal conducts best. That polarisation's ε₁ first rises through zero at 1.36 eV, but with an ε₂ of 11 that is too damped to count as a plasmon. The lowest zero that is sharp, or has little loss, is the plasmon at 12.47 eV.", "Up to 8 eV, the mean ε₂ of the transitions between bands has a local peak of 18 at 2.1 eV. For light polarised across c, the ε₂ of the transitions between bands is already over 1 at 0.3 eV, the lowest energy that is looked at, so no onset is given. A clear window, in which it stays under 1 just above the plasmon, is looked for only where the plasmon lies under 5 eV.", "At 633 nm, by axis, ε is 6.6 + 13i across c and 12 + 26i along c. Depending on the polarisation, it reflects 41% across c and 54% along c, a contrast of 13 points.", "The absorption of a small sphere of it in water has no strong, clear peak between 0.5 and 5 eV, but rises to 69 μm² per μm³ by 5 eV. The sphere's plasmon needs ε₁ near −3.5 and a small ε₂.", "From 0.82 eV to 0.97 eV the crystal is hyperbolic: ε₁ is negative for one polarisation and positive for another, and in both larger in size than ε₂. The loss matters least at 0.85 eV, where ε is −21 + 15i across c and 7.7 + 5.6i along c. Its lower end is set by the positive ε₁, and just beyond it ε is 5.9 + 6.3i along c. Its upper end is set by the negative ε₁, and just beyond it ε is −12 + 12i across c.", "The remaining notes are on the crystal's structure and ground state.", "The crystal lies 9 meV per atom above another structure of this formula, one built by analogy with a form of BaNi₂As₂, in space group C2/m.", "Another structure of this formula, one from the Materials Project in space group P4/nmm, lies 6 meV per atom below the crystal."]}, "run_times": {"this_property": ["r²SCAN single point with independent-particle optics (15 atoms, 243 k-points, 115 empty bands): 57 min on 4 vCPUs (AMD EPYC)."]}}